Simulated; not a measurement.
{"formula": "NaYCdF6", "space_group": "P3", "property": "relaxed structure and formation energy", "method": {"name": "r²SCAN", "program": "dft", "known_error": "On oxides and halides in our tests, it missed measured formation enthalpies by 0.07 eV per atom and volumes by 1% on average. Its competing phases and elements may have used any of our builds. Put on one zero, their energies agreed within 0.13 meV per atom in nine of ten, but about one magnetic run in fifty ended in another state."}, "notes": ["A learned potential took the relaxation's first steps, and DFT finished it. No distortion of lower symmetry was looked for, except any that an order of spins or orbitals brings, so the crystal may be unstable against one.", "The hull is built from a list of measured and predicted phases of these elements, in the same method. Most of those were relaxed by a learned potential and then loosely by DFT, which in a few left the potential's cell as it was.", "In our tests the cohesive energies of 22 transition metals missed by 0.4 eV per atom on average, and a compound carries its elements' errors in proportion.", "A label such as F1 counts that element's sites, in the structure's order.", "The formation energy is relative to bcc Na, hcp Y (ferromagnetic in r²SCAN, unlike the real metal; the moments lower that metal by about 40 meV per Y atom), hcp Cd and F₂ molecules.", "Our list of phases has no other structure of this formula, so none was compared.", "The gap of a halide in r²SCAN is typically 25 to 35% too narrow, by our tests."], "values": {"formation_energy_eV_per_atom": -3.505, "energy_above_hull_meV_per_atom": 0, "cohesive_energy_eV_per_atom": 4.79, "band_gap_eV": 6.06, "gap_is_direct": false, "least_direct_gap_eV": 6.16, "density_g_per_cm3": 5.21, "volume_Å3_per_atom": 11.98, "magnetic_order": "none", "dimensions_of_bonding": 3, "is_polar": true, "nearest_neighbours_Å": {"Na–F": 2.26, "Y–F": 2.29, "Cd–F": 2.35}, "neighbours": {"Na": "6 F (3 at 2.26 and 3 at 2.34 Å)", "Y": "9 F (3 at 2.29, 3 at 2.32 and 3 at 2.33 Å) [YF₉ tricapped trigonal prism]", "Cd": "9 F (3 at 2.35, 3 at 2.39 and 3 at 2.41 Å) [CdF₉ tricapped trigonal prism]", "F1": "1 Na at 2.26 Å, 2 Y at 2.32 and 2.33 Å and 1 Cd at 2.35 Å", "F2": "1 Y at 2.29 Å, 1 Na at 2.34 Å and 2 Cd at 2.39 and 2.41 Å"}, "shortest_distances_of_other_pairs_Å": {"Na–Cd": 3.5, "Na–Na": 3.53, "Y–Y": 3.53, "Cd–Cd": 3.53, "Na–Y": 3.6, "Y–Cd": 3.84}, "lowest_mixture_of_other_formulas": [{"formula": "NaYF4", "space_group": "P3", "share_of_atoms": 0.667, "formation_energy_eV_per_atom": -4.011, "structure_is_from": "the Materials Project"}, {"formula": "CdF2", "space_group": "Fm-3m", "share_of_atoms": 0.333, "formation_energy_eV_per_atom": -2.495, "structure_is_from": "the Materials Project"}], "energy_above_that_mixture_meV_per_atom": 0}, "structure": {"cell": {"a": 5.941, "c": 3.527}, "sites": [["Na", "1a", 0, 0, 0], ["Y", "1b", "1/3", "2/3", 0.3118], ["Cd", "1c", "2/3", "1/3", 0.8008], ["F", "3d", 0.091, 0.4008, 0.8094], ["F", "3d", 0.3802, 0.3075, 0.3049]], "relaxed_in": "r²SCAN", "before_relaxation": {"source": "a calculated one, made by putting other elements into a structure from the Materials Project or the Crystallography Open Database and relaxing it with the learned potential PET-OMat", "space_group": "P3", "cell": {"a": 6.039, "c": 3.576}, "sites": [["Na", "1a", 0, 0, 0], ["Y", "1b", "1/3", "2/3", 0.3097], ["Cd", "1c", "2/3", "1/3", 0.798], ["F", "3d", 0.0932, 0.4023, 0.8071], ["F", "3d", 0.3811, 0.3119, 0.3027]]}}, "notes_on_the_results": {"notes": ["Through its 6 F, Na shares edges with 3 Y and 3 Cd, and corners with 3 Y and 3 Cd. Through its 9 F, Y shares faces with 2 Y, edges with 3 Na and 6 Cd, and corners with 3 Na. Through its 9 F, Cd shares faces with 2 Cd, edges with 3 Na and 6 Y, and corners with 3 Na.", "No moments survive from a start with parallel spins.", "The band gap is indirect, from a point near k = (0, 0, 0.36) to Γ. The least direct gap lies at Γ. Here k is in the reciprocal axes of the conventional cell."]}, "run_times": {"relaxation_and_ground_state": ["The learned potential PET-MAD, first guess at the structure, which DFT may not use (9 atoms): 12 s on 4 vCPUs (Intel Xeon).", "r²SCAN single point, 2 runs (9 atoms): 10 s (112 k-points, spin-polarised) and 13 s (384 k-points) on 4 vCPUs (AMD EPYC).", "r²SCAN relaxation (9 atoms, 112 k-points, 5 steps): 10 s on 4 vCPUs (AMD EPYC).", "r²SCAN single point with band energies, 3 runs (9 atoms, 112 k-points): from 6 s (bands at 10 k-points) to 11 s (bands at 93 k-points) on 4 vCPUs, summing to 26 s.", "Together these used 4.7 vCPU-minutes."]}}